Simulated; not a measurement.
{"formula": "CuAuF5", "space_group": "C2/c", "property": "Bader charges", "method": {"name": "r²SCAN+U+rVV10 (U = 3 eV on Cu), with Bader's analysis of the density", "program": "our DFT code", "known_error": "In our tests on over 100 crystals, our DFT code's and VASP's mean charges of an element differed by 0.01 e in the median, and by about 0.3 e at most, in perchlorates, where our DFT code's match a calculation with all the electrons."}, "notes": ["Sites are numbered by element in the order of the structure's list, and are given only where an element's atoms differ by 0.05 e or more.", "A Bader charge is not an oxidation state: in a salt it's usually smaller, and in an alloy it also counts how the atoms share the space.", "Our own script averages the atoms' charges, and gives any maximum of the density on a bond between two like atoms of a non-metal or metalloid to those atoms.", "The values leave out spin–orbit coupling.", "The remaining notes are on the crystal's structure and ground state.", "In our tests on five chlorides and bromides, the gap in r²SCAN with a U was up to 1.5 eV too narrow. We have tested no fluoride, whose gap may be several eV too narrow.", "With spin–orbit coupling a gap in r²SCAN+U+rVV10 is usually too narrow, so it needn't be nearer the real one than the gap without.", "r²SCAN+U+rVV10 can choose the wrong magnetic order, or give one to a crystal that really has none.", "Where Cu is beyond divalent, the gap and the moments can be false: r²SCAN with a U gave both to LaCuO₃, whose films are paramagnetic metals (Wang et al., arXiv:2504.07369, 2025)."], "caution": "The crystal's structure or ground state is in some doubt; see the notes after the results.", "values": {"mean_charges_e": {"Cu": 1.46, "Au": 1.57, "F": -0.61}, "charges_of_unlike_sites_e": {"F1": -0.7, "F2": -0.58, "F3": -0.58}, "mean_basin_volumes_Å3": {"Cu": 9.8, "Au": 17.1, "F": 12.8}}, "structure": {"cell": {"a": 6.682, "b": 7.925, "c": 6.889, "beta": 93.05}, "sites": [["Cu", "4a", 0, 0, 0], ["Au", "4e", 0, 0.3796, 0.25], ["F", "4e", 0, 0.8995, 0.25], ["F", "8f", 0.1287, 0.1936, 0.3918], ["F", "8f", 0.1523, 0.4491, 0.8938]], "relaxed_in": "r²SCAN+U+rVV10 (U = 3 eV on Cu)", "starting_structure": "a calculated one from the Alexandria database"}, "ground_state": {"method": "r²SCAN+U+rVV10", "program": "our DFT code", "energy_above_hull_meV_per_atom": 64, "magnetic_order": "antiferromagnetic"}, "notes_on_the_results": {"notes": ["The remaining notes are on the crystal's structure and ground state.", "Another structure of this formula, a measured one (COD 1510115) in space group P-1, lies 57 meV per atom below the crystal."]}, "run_times": {"this_property": ["Our DFT code, r²SCAN+U+rVV10 single point with Bader charges (14 atoms, 216 k-points, spin-polarised): 45 s on 16 vCPUs (AMD EPYC)."]}}